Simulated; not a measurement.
{"material": "amorphous Si₆₂P₂₀Zn₁₈ oxide", "nominal_atomic_percent": {"O": 65.75, "P": 6.85, "Si": 21.23, "Zn": 6.16}, "how_its_cells_were_made": "The learned potential PET-MAD-S 1.6 cooled 6 melts of about 99 atoms (starting temperature 3900 to 4400 K) at 87 to 96 K/ps, with its pressure corrected to DFT's, to 45% of their starting temperature, and then to 300 K in a few ps. VASP, in r²SCAN+rVV10 without spin, then relaxed each glass's atoms and volume at 0 K. Springs kept the hot anions from pairing. So fast a quench leaves more disorder than a real glass has, and the composition may really crystallise or unmix.", "cell": "Number 6 of 6. One cell's values scatter about the glass's.", "atoms_in_the_cell": {"O": 63, "P": 6, "Si": 21, "Zn": 6}, "structure": {"method": "A learned potential's quench, last relaxed in r²SCAN+rVV10 by our DFT code.", "cubic_cell_side_angstrom": 11.145, "positions_angstrom": {"O": [[0.72, 1.59, 10.68], [3.39, 9.84, 2.91], [5.35, 10.23, 4.68], [8.48, 4.91, 9.49], [2.59, 3.34, 10.72], [9.51, 4.85, 0.67], [7.47, 3.06, 0.37], [6.73, 1.14, 7.06], [1.23, 8.13, 10.09], [2.79, 7.66, 4.71], [2.61, 1.62, 1.48], [0.59, 0.57, 6.28], [1.27, 4.8, 6.19], [8.89, 7.16, 10.77], [10.19, 2.53, 5.39], [7.1, 9.73, 6.54], [7.31, 0.2, 10.89], [4.96, 10.34, 8.97], [9.06, 3.83, 7.32], [7.62, 8.95, 4.14], [3.0, 8.77, 0.7], [9.89, 9.81, 2.25], [9.78, 10.96, 10.44], [10.16, 5.14, 5.27], [4.5, 1.07, 3.31], [6.36, 7.99, 10.6], [7.84, 3.9, 5.08], [7.78, 6.39, 4.19], [9.13, 0.33, 6.47], [3.8, 5.45, 6.36], [9.81, 7.51, 3.32], [10.27, 0.31, 4.11], [0.73, 8.97, 3.94], [0.58, 8.03, 1.51], [2.61, 4.2, 8.39], [5.59, 5.2, 4.29], [5.13, 10.03, 1.14], [10.39, 1.04, 1.57], [2.74, 0.02, 7.7], [7.13, 5.71, 7.38], [6.96, 5.6, 0.53], [0.48, 7.1, 5.59], [0.91, 10.36, 0.38], [1.54, 9.24, 6.25], [1.83, 6.61, 8.0], [7.99, 0.64, 2.69], [1.04, 5.46, 3.71], [5.12, 2.39, 1.23], [4.58, 4.64, 9.92], [5.57, 7.79, 5.48], [8.68, 1.8, 9.34], [2.88, 0.02, 5.08], [2.38, 5.76, 10.36], [7.62, 7.73, 1.84], [4.65, 7.77, 2.28], [3.19, 0.81, 10.16], [5.21, 2.9, 6.21], [4.69, 1.78, 8.37], [8.07, 10.57, 8.72], [3.5, 3.47, 3.22], [10.98, 5.89, 9.71], [6.6, 3.31, 8.31], [7.68, 4.28, 2.64]], "P": [[4.14, 9.09, 1.75], [0.48, 5.56, 5.04], [8.44, 0.46, 9.87], [3.1, 4.48, 9.86], [5.8, 2.31, 7.44], [1.47, 8.23, 5.08]], "Si": [[3.91, 0.34, 8.8], [8.19, 7.68, 3.33], [4.06, 10.87, 4.01], [1.42, 8.84, 0.39], [7.17, 4.93, 4.02], [2.45, 5.34, 7.19], [10.98, 0.42, 0.21], [9.52, 5.72, 10.42], [10.32, 0.93, 5.57], [7.8, 4.49, 8.1], [6.41, 9.14, 5.21], [7.78, 11.02, 7.19], [3.91, 2.22, 2.32], [10.81, 8.59, 2.71], [1.24, 6.64, 9.52], [9.51, 0.21, 2.68], [7.38, 7.2, 0.32], [7.99, 4.41, 1.07], [1.95, 10.86, 6.35], [9.3, 3.81, 5.75], [2.28, 1.76, 11.07]], "Zn": [[5.97, 9.81, 10.48], [6.9, 1.4, 1.37], [4.54, 6.98, 4.0], [5.61, 6.17, 6.52], [5.71, 3.67, 11.05], [4.24, 3.88, 4.86]]}}, "density": {"method": "The volume that VASP's r²SCAN+rVV10 gave after the learned potential's quench.", "known_error": "It was 4% from the measured density (root mean square) in 45 oxide glasses and dense films.", "g_per_cm3": 2.61}, "thermal_conductivity": {"method": "Calculated by the harmonic theory of Allen and Feldman, in r²SCAN+rVV10 without spin, by our plane-wave PAW DFT code. That relaxed the cell's atoms again at its volume, to 0.003 eV/Å, and found its force constants by perturbation theory, at 500 eV and Γ. They were interpolated to 4×4×4 wavevectors, with the long-ranged forces of the Born charges. A mode's diffusivity sums its couplings to the others by the heat flux, and we gave that sum's delta function a Gaussian's standard deviation of 1.5 meV, which is four spacings of the lower half of the modes. The modes have Bose–Einstein statistics, and the structure is frozen at every temperature. Anharmonicity, the long free paths of sound waves, any electrons' heat and a film's interfaces are left out.", "known_error": "It usually reads low, and it failed its check on films. For about 55 bulk oxide glasses at room temperature, it gave a median 0.8 of the measured value, and 0.65 to 1.1 for eight in ten. About a quarter of those were measured as diffusivities, which we multiplied by our own heat capacities. For 19 oxide and nitride films the median was 0.8 too, but that range was 0.5 to 1.6, and it predicted the changes between one laboratory's films no better than assuming none. In–Zn and In–Ga–Zn oxides read 0.45 to 0.75, and no oxide of Hf or Zr could be checked. Other temperatures are nearly unchecked, and the cold values can be much lower still, as Si₃N₄'s was at 100 K.", "at_300_k_w_per_m_k": 0.78, "along_x_y_and_z_at_300_k_w_per_m_k": [0.807, 0.692, 0.84], "by_temperature_w_per_m_k": {"100 K": 0.436, "150 K": 0.571, "200 K": 0.663, "250 K": 0.729, "300 K": 0.78, "400 K": 0.85, "500 K": 0.896, "600 K": 0.926}}, "dielectric_response": {"method": "Perturbation theory in r²SCAN+rVV10 by our DFT code, on a shifted 2×2×2 mesh, with the ions' part from the harmonic modes at Γ. One soft mode can dominate that part in a cell.", "known_error": "These weren't themselves checked against measurements. In 356 oxide cells both constants were a median 2% above those of a method in VASP, whose static constant erred by about 25% against measured oxides. That one was 1.6 to 1.8 times too high for five of nine films with much La or Zr, and only 0.4 to 0.6 of the four highest measured constants, those of Nb₂O₅, SrTa₂O₆, LaLuO₃ and a bismuth borate.", "electronic_dielectric_constant": 2.3, "static_dielectric_constant": 5.09, "mean_born_charges_e": {"O": -1.61, "P": 3.46, "Si": 3.28, "Zn": 2.01}}, "run_times": ["r²SCAN+rVV10 relaxation, perturbation theory with a field and Allen–Feldman sums in our DFT code (96 atoms): 361 s on 16 vCPUs (AMD EPYC)."]}